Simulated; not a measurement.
{"formula": "Bi2Se2S", "space_group": "Pnma", "property": "point defect", "of": {"defect": "Sn on Bi's site", "site": ["Bi", "4c", 0.0131, 0.25, 0.1656]}, "method": {"name": "r²SCAN+rVV10 supercell at one k-point, searched from several starting structures in PBEsol, corrected for its size, and set against HSE06's band edges", "program": "VASP 6.6.1, with our DFT code for the band edges and the permittivity, and pydefect 0.10.1 for the correction"}, "notes": ["Only the nearest neighbours are listed, so longer bonds may be left out.", "The remaining notes are on the crystal's structure and ground state.", "Without spin–orbit coupling, the gap in r²SCAN+rVV10 of a compound of Pb, Bi or Po can be far wider than the real one, as it is in PbTe and Bi₂Te₃.", "With spin–orbit coupling a gap in r²SCAN+rVV10 is usually too narrow, so it needn't be nearer the real one than the gap without."], "caution": "Some of these results are doubtful; see the notes after them.", "structure": {"cell": {"a": 11.651, "b": 4.084, "c": 11.366}, "sites": [["Bi", "4c", 0.0131, 0.25, 0.1656], ["Bi", "4c", 0.3387, 0.25, 0.9627], ["Se", "4c", 0.0526, 0.25, 0.6337], ["Se", "4c", 0.2217, 0.25, 0.2994], ["S", "4c", 0.3815, 0.25, 0.5546]], "relaxed_in": "r²SCAN+rVV10", "starting_structure": "a calculated one from the Materials Project"}, "values": {"host_band_gap_eV": 1.54, "stable_charges": [1, -1], "further_charges_may_be_stable": true, "transition_levels": [{"charges": "+1/-1", "above_valence_band_eV": 0.67, "below_conduction_band_eV": 0.87}], "formation_energy_with_fermi_level_at_valence_band_top_eV": {"+1": 0.01, "0": 0.69, "-1": 1.34}, "formation_energy_with_fermi_level_in_mid_gap_eV": 0.58, "growth_for_these_energies": {"favours_the_defect": "most", "chemical_potentials_from_elements_at_0_K_eV": {"Sn": -0.52, "Bi": -0.35}, "in_equilibrium_with": ["the phases into which the crystal would decompose, in its place", "solid Bi₂S₃ from the Materials Project", "solid Sn₂S₃ from the Materials Project"]}, "capture_of_a_carrier": {"charge_before": 0, "captures": "electron", "zero_phonon_line_eV": 0.89, "relaxation_energy_eV": 0.27, "mean_phonon_energy_meV": 23, "huang_rhys_factor": 11.7, "classical_barrier_to_nonradiative_capture_eV": 0.35, "emission_peak_if_radiative_eV": 0.62, "emission_width_at_300_K_eV": 0.29}}, "ground_state": {"method": "r²SCAN+rVV10", "program": "our DFT code", "energy_above_hull_meV_per_atom": 9, "magnetic_order": "none"}, "notes_on_the_results": {"notes": ["Charges from +1 to −1 were calculated, in a supercell of 60 atoms whose images lie 11.4 Å apart. There, at one mean-value k-point, away from Γ, VASP relaxed ten defect structures with PBEsol, and then, with r²SCAN+rVV10, the best at each charge that the defect held. A relaxation stops, often at its first step in the second functional, once it is predicted to gain under 4 meV more in the first or 8 meV in the second, and that gain is counted. One that runs out of steps may have up to 50 meV left. The size correction (after Kumagai and Oba) uses a static permittivity of 21 to 110 by axis. Of two sites it is on the one that is lowest at a charge of −1, by 0.06 eV in PBEsol. Its other charges were started only there, and on another site its levels may differ.", "Aligned by the mean electrostatic potential, HSE06's valence-band top lies 0.21 eV below r²SCAN+rVV10's, and its conduction-band bottom 0.07 eV above r²SCAN+rVV10's, whose gap is 1.26 eV with the supercell's settings. These values leave out spin–orbit coupling, which narrows the ground state's gap by 0.47 eV. Unless it is said below, a deep level stays put while those edges move, so its depth changes by that edge's shift.", "The level (+1/−1) takes more than one electron at once, but there the charge 0 lies 0.02 eV higher, so near that a negative U isn't shown.", "At a charge of −1, it has 3 S at 2.73 to 2.93 Å and 4 Se at 2.90 to 3.45 Å, where Bi had 3 S at 2.70 to 2.93 Å and 4 Se at 2.87 to 3.42 Å. At a charge of +1, it has 3 S at 2.55 to 2.71 Å and 3 Se at 2.68 to 3.02 Å, where Bi had 3 S at 2.70 to 2.93 Å and 4 Se at 2.87 to 3.42 Å (of which 1 Se is now 3.74 Å away), and lies 0.3 Å off the site.", "These energies put the crystal 8 meV per atom above its competing phases of other formulas, which is within the functional's error, so it is taken as level with them, which narrows the chemical potentials' range or fixes them.", "At a charge of 0 the defect can capture an electron from the conduction-band bottom, which frees 0.89 eV. The atoms then move, by 2.8 amu^½ Å in mass-weighted distance, and give 0.27 eV to phonons, so the emission peaks at 0.62 eV. Of that relaxation, 0.09 eV is the correction for the cell's size, mostly for the ions' polarisation beyond it. The motion and its forces are only those within the cell. By the forces that set off that motion, the phonons' mean energy is 23 meV, and so the Huang–Rhys factor is 12. That makes the band 0.19 eV wide at half its height in the cold, and 0.29 eV at 300 K. The two states' parabolas cross 0.35 eV up, which is the classical barrier to capture without light. Any error in HSE06's gap passes into these energies. This capture is at the level (0/−1), 0.65 eV above the valence-band top and 0.89 eV below the conduction-band bottom. That isn't among the levels above, since the state at a charge of 0 misses being stable by 0.02 eV where it comes nearest. In that state, with one unpaired electron and 43% of the atoms' spin on one Sn and one S, it has 3 S at 2.62 to 2.85 Å and 4 Se at 2.79 to 3.57 Å, where Bi had 3 S at 2.70 to 2.93 Å and 4 Se at 2.87 to 3.42 Å. Stiff modes rule the phonons' mean energy, so the Huang–Rhys factor is a lower bound. In our tests in GaN, this method's emission peaks were 0.15 to 0.9 eV too low.", "With the Fermi level less than 0.19 eV below the conduction-band bottom its energy is below zero, so it would form until it had pushed the Fermi level back.", "The remaining notes are on the crystal's structure and ground state.", "The crystal lies 9 meV per atom above another structure of this formula, one built by analogy with a form of Bi₂Te₂S, in space group R-3m.", "The ground state's band edges weren't searched for again with spin–orbit coupling, so its gap with that may be too wide."], "on_the_method": {"known_error": "Twenty donors' levels were 0.15 eV from measured ones on average, but the seven deeper than 0.1 eV were 0.4 off and the worst 1.4; formation energies were 0.5 eV off for Schottky and Frenkel pairs, nearly all in halides, and a like calculation of neutral oxygen vacancies was 0.8 eV off."}}, "run_times": {"this_property": ["Our DFT code, r²SCAN single point, 2 runs (20 atoms): 18 s (20 k-points) and 24 s (84 k-points) on 4 vCPUs.", "Our DFT code, r²SCAN single point with band energies, 3 runs (20 atoms, 20 k-points): from 26 s (bands at 24 k-points) to 33 s (bands at 18 k-points) on 4 vCPUs (Intel Xeon), summing to 91 s.", "Our DFT code, HSE06 single point with band energies (20 atoms, 32 k-points, bands at 4 k-points): 3.4 min on 32 vCPUs (AMD EPYC).", "Our DFT code, r²SCAN single point with band energies (20 atoms, 63 k-points, bands at 4 k-points): 36 s on 4 vCPUs (AMD EPYC).", "Our DFT code, r²SCAN DFPT Γ-point phonons, permittivity and Born charges with their ground state (20 atoms, 40 k-points, further k-points of its own for the field's response): 3.8 min on 16 vCPUs (AMD EPYC).", "pydefect, finite-size charge corrections, 11 runs: 3 to 4 s each on 4 vCPUs, summing to 38 s.", "Its runs, timed or not, include those on the perfect crystal, and any on an element, but not those behind its hull of competing phases."]}}